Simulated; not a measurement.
{"formula": "KH2PO2", "space_group": "C2/c", "property": "elastic stiffness", "method": {"name": "r²SCAN, from the stresses under strains of about 1% with the atoms relaxed, at 0 K", "program": "dft", "known_error": "In our tests of r²SCAN on semiconductors and insulators without moments, the bulk modulus was typically 6% from the measured one (167 crystals), and the shear modulus 4%, mostly too high (57)."}, "notes": ["The constants are the independent ones, in Voigt's notation, with x along a and y in the plane of a and b.", "The first three moduli are a polycrystal's, as Hill's means of Reuss's and Voigt's bounds, and they give the sound speeds and the Debye temperature. The hydrostatic bulk modulus is a single crystal's, in the limit of zero pressure. The minimum conductivity is Cahill's estimate of what vibrations alone would carry in the same solid fully disordered, at high temperature, and isn't the crystal's.", "An elastically stable crystal can still have unstable vibrations.", "The remaining notes are on the crystal's structure and ground state.", "The gap in r²SCAN is typically 20 to 30% too narrow, by our tests."], "values": {"bulk_modulus_GPa": 18.5, "shear_modulus_GPa": 8.6, "young_modulus_GPa": 22.5, "poisson_ratio": 0.3, "elastically_stable": true, "elastic_constants_GPa": {"C11": 53.4, "C12": 15.1, "C13": 17.9, "C22": 25.6, "C23": 5.6, "C33": 30.1, "C44": 5.9, "C55": 10.6, "C66": 6.6, "C15": -6.4, "C25": 0.1, "C35": -3.6, "C46": -0.9}, "density_g_per_cm3": 2.05, "hydrostatic_bulk_modulus_GPa": 16.4, "bulk_modulus_bounds_GPa": [16.4, 20.7], "shear_modulus_bounds_GPa": [8.0, 9.3], "universal_anisotropy_index": 1.1, "bulk_over_shear_modulus": 2.14, "young_moduli_along_x_y_z_GPa": [35.0, 20.9, 23.9], "linear_compressibilities_along_x_y_z_per_TPa": [1.66, 32.0, 27.5], "longitudinal_sound_speed_km_per_s": 3.83, "transverse_sound_speed_km_per_s": 2.06, "mean_sound_speed_km_per_s": 2.3, "debye_temperature_K": 283, "minimum_lattice_thermal_conductivity_W_per_m_K": 0.76}, "structure": {"cell": {"a": 7.325, "b": 7.235, "c": 7.164, "beta": 117.08}, "sites": [["K", "4e", 0, 0.1428, 0.25], ["H", "8f", 0.1331, 0.4457, 0.9064], ["P", "4e", 0, 0.6781, 0.25], ["O", "8f", 0.1216, 0.2143, 0.6643]], "relaxed_in": "r²SCAN", "starting_structure": "a measured one from the Crystallography Open Database"}, "ground_state": {"method": "r²SCAN", "program": "dft", "energy_above_hull_meV_per_atom": 35, "magnetic_order": "none"}, "run_times": {"this_property": ["r²SCAN relaxation in a fixed cell for the elastic constants, 9 runs (12 atoms, 128 k-points): from 7 s (2 steps) to 20 s (8 steps) on 16 vCPUs (AMD EPYC), summing to 2.0 min."]}}